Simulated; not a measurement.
{"formula": "BaTiP2S8", "space_group": "P-3", "property": "relaxed structure and formation energy", "method": {"name": "r²SCAN", "program": "dft", "known_error": "On compounds other than oxides and halides in our tests, it missed measured formation enthalpies by 0.06 eV per atom and volumes by 1.6% on average. Its competing phases and elements may have used any of our builds. Put on one zero, their energies agreed within 0.13 meV per atom in nine of ten, but about one magnetic run in fifty ended in another state."}, "notes": ["A learned potential took the relaxation's first steps, and DFT finished it. No distortion of lower symmetry was looked for, except any that an order of spins or orbitals brings, so the crystal may be unstable against one.", "The hull is built from a list of measured and predicted phases of these elements, in the same method. Most of those were relaxed by a learned potential and then loosely by DFT, which in a few left the potential's cell as it was.", "In our tests the cohesive energies of 22 transition metals missed by 0.4 eV per atom on average, and a compound carries its elements' errors in proportion.", "A label such as S1 counts that element's sites, in the structure's order.", "Our list of phases has no other structure of this formula, so none was compared."], "values": {"formation_energy_eV_per_atom": -0.951, "energy_above_hull_meV_per_atom": 80, "cohesive_energy_eV_per_atom": 4.05, "band_gap_eV": 0.96, "gap_is_direct": false, "least_direct_gap_eV": 1.09, "density_g_per_cm3": 3.14, "volume_Å3_per_atom": 22.2, "magnetic_order": "none", "dimensions_of_bonding": 3, "is_polar": false, "nearest_neighbours_Å": {"P–S": 1.99, "Ti–S": 2.44, "Ba–S": 3.46}, "neighbours": {"Ba": "12 S (6 at 3.46 and 6 at 3.49 Å) [BaS₁₂ cuboctahedron]", "Ti": "6 S at 2.44 Å [TiS₆ octahedron]", "P": "4 S (1 at 1.99 and 3 at 2.08 Å)", "S1": "1 P at 1.99 Å and 3 Ba at 3.46 Å", "S2": "1 P at 2.08 Å, 1 Ti at 2.44 Å (P–S–Ti 125°) and 1 Ba at 3.49 Å"}, "lowest_mixture_of_other_formulas": [{"formula": "Ba2P2S6", "space_group": "P2_1/c", "share_of_atoms": 0.417, "formation_energy_eV_per_atom": -1.388, "structure_is_from": "the Materials Project"}, {"formula": "TiP2S6", "space_group": "Fdd2", "share_of_atoms": 0.281, "formation_energy_eV_per_atom": -0.701, "structure_is_from": "the Materials Project"}, {"formula": "Ti2PS10", "space_group": "P2_12_12", "share_of_atoms": 0.271, "formation_energy_eV_per_atom": -0.772, "structure_is_by_analogy": true}, {"formula": "TiS2", "space_group": "P-3m1", "share_of_atoms": 0.031, "formation_energy_eV_per_atom": -1.498, "structure_is_from": "the Materials Project"}], "energy_above_that_mixture_meV_per_atom": 80}, "structure": {"cell": {"a": 5.967, "c": 8.64}, "sites": [["Ba", "1a", 0, 0, 0], ["Ti", "1b", 0, 0, 0.5], ["P", "2d", "1/3", "2/3", 0.2654], ["S", "2d", "1/3", "2/3", 0.0348], ["S", "6g", 0.0023, 0.3305, 0.3336]], "relaxed_in": "r²SCAN", "before_relaxation": {"source": "a calculated one from the Alexandria database", "space_group": "P-3", "cell": {"a": 6.002, "c": 8.761}, "sites": [["Ba", "1a", 0, 0, 0], ["Ti", "1b", 0, 0, 0.5], ["P", "2d", "1/3", "2/3", 0.2687], ["S", "2d", "1/3", "2/3", 0.0399], ["S", "6g", 0.0028, 0.3294, 0.335]]}}, "notes_on_the_results": {"notes": ["Through its 12 S, Ba shares faces with 2 Ti, and edges with 6 Ba and 6 P. Through its 6 S, Ti shares faces with 2 Ba, and corners with 6 P. Through its 4 S, P shares edges with 3 Ba, and corners with 3 Ti.", "The formation energy is relative to bcc Ba, ω-Ti (lower in r²SCAN than its usual form), black P (measured enthalpies usually start from red P or else from white P, which lies higher) and orthorhombic S₈.", "No moments survive from a start with parallel spins.", "The band gap is indirect, from a point near k = (0.33, 0.33, 0.17) to a point near k = (0.48, −0.11, 0.24). The least direct gap lies at a point near k = (0.36, 0.27, 0.16). Here k is in the reciprocal axes of the conventional cell.", "At its size, the gap in r²SCAN is typically 20 to 40% too narrow, by our tests, and can be under half the real one."]}, "run_times": {"relaxation_and_ground_state": ["The learned potential PET-MAD, first guess at the structure, which DFT may not use (12 atoms): 12 s on 4 vCPUs (AMD EPYC).", "r²SCAN single point, 2 runs (12 atoms): 10 s (36 k-points, spin-polarised) and 18 s (192 k-points) on 4 vCPUs (AMD EPYC).", "r²SCAN relaxation (12 atoms, 36 k-points, 6 steps): 13 s on 4 vCPUs (AMD EPYC).", "r²SCAN single point with band energies (12 atoms, 81 k-points, bands at 106 k-points): 11 s on 16 vCPUs (AMD EPYC).", "r²SCAN single point with band energies, 3 runs (12 atoms, 81 k-points): from 12 s (bands at 31 k-points) to 12 s (bands at 15 k-points) on 4 vCPUs (AMD EPYC), summing to 36 s.", "Together these used 8.9 vCPU-minutes."]}}